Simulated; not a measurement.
{"formula": "KY(BH4)4", "space_group": "Cmcm", "property": "dielectric response", "method": {"name": "r²SCAN perturbation theory, at 0 K", "program": "dft", "known_error": "In our tests against measurements, in r²SCAN, electronic permittivities of main-group and closed-shell compounds were typically 4% too high (65 crystals)."}, "notes": ["Harmonic stretches of bonds to H lie several per cent above the real ones.", "The indices and the reflectance, at normal incidence, hold well below the gap and above the vibrations, and the polarisability is by Clausius and Mossotti's relation. A single permittivity is a mean over directions, and the single index and the reflectance follow from the mean electronic permittivity. The principal indices are listed lowest first, and the birefringence is their spread.", "Tensors have x along a and y in the plane of a and b, and a Born tensor is that of the atom at its site's listed position, with a row for each direction of the field. An element's sites are numbered in the structure's order.", "The listed frequencies are harmonic, at Γ and transverse, with each degenerate set given once, and a negative one is imaginary. Stability away from Γ wasn't calculated.", "The remaining notes are on the crystal's structure and ground state.", "The gap in r²SCAN is typically 20 to 30% too narrow, by our tests."], "values": {"static_permittivity": null, "electronic_permittivity": 2.3, "ionic_permittivity": null, "refractive_index": 1.52, "principal_refractive_indices": [1.517, 1.517, 1.518], "birefringence": 0.001, "reflectance_below_the_gap": 0.042, "electronic_polarisability_Å3_per_formula_unit": 18.2, "static_permittivity_tensor": null, "electronic_permittivity_tensor": [[2.3, 0, 0], [0, 2.3, 0], [0, 0, 2.3]], "born_charges_e": [{"site": "K", "mean": 1.2, "tensor": [[1.22, 0, 0], [0, 1.21, -0.14], [0, 0.12, 1.19]]}, {"site": "Y", "mean": 2.68, "tensor": [[2.66, 0, 0], [0, 2.67, 0], [0, 0, 2.72]]}, {"site": "B1", "mean": 0.1, "tensor": [[0.13, 0, 0], [0, 0.06, 0.03], [0, -0.01, 0.11]]}, {"site": "B2", "mean": 0.06, "tensor": [[0.05, 0.03, 0], [-0.03, 0.1, 0], [0, 0, 0.03]]}, {"site": "H1", "mean": -0.2, "tensor": [[-0.06, 0, 0], [0, -0.23, 0.21], [0, 0.19, -0.31]]}, {"site": "H2", "mean": -0.28, "tensor": [[-0.1, 0, 0], [0, -0.48, -0.05], [0, -0.16, -0.26]]}, {"site": "H3", "mean": -0.22, "tensor": [[-0.38, 0.23, 0], [0.19, -0.18, 0], [0, 0, -0.09]]}, {"site": "H4", "mean": -0.28, "tensor": [[-0.3, 0.15, 0], [0.04, -0.44, 0], [0, 0, -0.11]]}, {"site": "H5", "mean": -0.28, "tensor": [[-0.26, 0.05, -0.11], [0.01, -0.21, -0.13], [-0.17, -0.09, -0.38]]}, {"site": "H6", "mean": -0.28, "tensor": [[-0.38, -0.1, -0.16], [-0.13, -0.17, -0.01], [-0.09, 0.05, -0.28]]}], "infrared_active_frequencies_cm-1": [38, 39, 73, 81, 110, 110, 132, 144, 163, 181, 186, 204, 210, 390, 414, 423, 426, 443, 479, 479, 520, 555, 586, 1093, 1096, 1106, 1110, 1116, 1124, 1190, 1196, 1197, 1224, 1264, 1270, 1283, 1284, 1287, 1292, 2291, 2299, 2304, 2316, 2318, 2333, 2343, 2344, 2351, 2360, 2555, 2569, 2580, 2585], "permittivity_that_each_adds": null, "other_optical_frequencies_cm-1": [-101, -78, 37, 41, 52, 57, 79, 92, 93, 153, 154, 158, 170, 178, 179, 184, 191, 193, 195, 215, 385, 409, 430, 441, 447, 458, 466, 477, 481, 520, 531, 536, 558, 585, 1091, 1091, 1092, 1099, 1103, 1109, 1114, 1115, 1118, 1129, 1189, 1195, 1198, 1224, 1263, 1266, 1267, 1271, 1281, 1286, 1287, 1289, 1289, 1292, 2291, 2294, 2297, 2303, 2307, 2318, 2318, 2330, 2339, 2342, 2348, 2355, 2358, 2372, 2555, 2572, 2580, 2581], "highest_polar_longitudinal_frequency_cm-1": 2588}, "structure": {"cell": {"a": 8.332, "b": 12.536, "c": 9.647}, "sites": [["K", "4a", 0, 0, 0], ["Y", "4c", 0, 0.3638, 0.25], ["B", "8f", 0, 0.2552, 0.0373], ["B", "8g", 0.2403, 0.4817, 0.25], ["H", "8f", 0, 0.2055, 0.5686], ["H", "8f", 0, 0.3516, 0.013], ["H", "8g", 0.1456, 0.04, 0.25], ["H", "8g", 0.2206, 0.8868, 0.25], ["H", "16h", 0.1192, 0.2367, 0.11], ["H", "16h", 0.1561, 0.4971, 0.1473]], "relaxed_in": "r²SCAN", "starting_structure": "a calculated one from the Materials Project"}, "ground_state": {"method": "r²SCAN", "program": "dft", "energy_above_hull_meV_per_atom": 6, "magnetic_order": "none"}, "notes_on_the_results": {"notes": ["The static permittivity is too unsure to count as a result. A vibration at Γ is imaginary, at 101i cm⁻¹, so in r²SCAN the crystal would distort, unless zero-point motion or heat holds it. The ions' response holds only at a minimum. Moving the atoms along the vibration at 101i cm⁻¹ would lower the space group to C2/c. As calculated, the static permittivity would be 7.43 along a, 3.88 along b and 3.91 along c, with a mean of 5.07.", "The lowest optical vibration's kinetic energy is 100% H, and the highest one's 91% H.", "By site, the lowest vibration's kinetic energy is 45% H6, 22% H5, 21% H4 and 11% H2.", "The structure's symmetry forbids piezoelectricity."]}, "run_times": {"this_property": ["r²SCAN DFPT Γ-point phonons, permittivity and Born charges with their ground state (44 atoms, 3×3×3 k-mesh, further k-points of its own for the field's response): 63 s on 16 vCPUs (AMD EPYC)."]}}